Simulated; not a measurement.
{"formula": "Co3GaAl3", "space_group": "R-3m", "property": "dilute substitutional solute", "of": {"solute": "Cu"}, "method": {"name": "r²SCAN supercell, relaxed in a fixed cell and corrected for its strain", "program": "dft", "known_error": "In pure non-magnetic metals, plain r²SCAN missed 22 measured heats of solution by 0.13 eV on average and up to 0.5, 32 changes of volume by 0.6 Å³ and up to 3.8, with transition metals' the worst, and 18 bindings with a vacancy by 0.07 eV and up to 0.2, and all three heats at saturation were 0.3 to 0.7 eV too high; no compound was checked; no magnet was checked in this functional."}, "notes": ["One atom of Cu took the place of one of Co or Ga or Al in an antiferromagnetic supercell of 56 atoms that repeats every 9.8 Å, and the atoms were relaxed in the fixed cell. Each of five unlike sites was calculated.", "The remaining notes are on the crystal's structure and ground state.", "r²SCAN puts the magnetic metals Cr, Fe and Co too low in energy beside many of their compounds, so one that has been made can seem unstable, most of all where that element is among its competing phases.", "r²SCAN can give a metal moments that are too large, or that the real one lacks, and can choose the wrong order."], "caution": "The crystal's structure or ground state is in some doubt; see the notes after the results.", "structure": {"cell": {"a": 7.969, "c": 4.896}, "sites": [["Co", "9d", 0.5, 0, 0.5], ["Ga", "3a", 0, 0, 0], ["Al", "9e", 0.5, 0, 0]], "relaxed_in": "r²SCAN", "starting_structure": "a calculated one from the Alexandria database"}, "values": {"replaces": "Co", "heat_of_solution_from_its_element_eV": -0.21, "chemical_potential_of_the_replaced_atom_for_that_heat_from_its_element_eV": -0.84, "heat_of_solution_at_saturation_eV": 0.11, "change_of_volume_Å3_per_solute_atom": 3.9}, "ground_state": {"method": "r²SCAN", "program": "dft", "energy_above_hull_meV_per_atom": 111, "magnetic_order": "antiferromagnetic", "kind_of_order_is_decided_in_this_method": false}, "notes_on_the_results": {"notes": ["Its heat of solution on Co is −0.21 eV, counted from fcc Cu (space group Fm-3m), so dissolving it gives off heat. By these energies the host lies above a mixture of other phases, and so can't grow in equilibrium. The conditions that those would set stand in for its growth, and of them the one that favours the solute most is taken, with a chemical potential, counted from the element at 0 K, of −0.84 eV for Co, in equilibrium with solid CoAl from the Materials Project and solid Co₂Al₅ from the Materials Project. The heat would be −0.13 eV on Co, 0.92 eV on Ga, 0.98 eV on Al and 1.01 eV on Al, in the growth that favours each. So those differences needn't be site preferences. The Cu prefers the site of Co to that of Ga by 1.13 eV where the host is grown poorest in Co or Ga, and the site of Co to that of Ga by 1.04 eV where it is poorest in Al. At saturation the heat on Co is 0.11 eV, with chemical potentials, counted from the elements at 0 K, of −0.30 eV for Cu and −0.82 eV for Co, in equilibrium with elemental Ga, solid CoAl from the Materials Project, solid CuGa₂ (structure by analogy) and solid CoCuAl₃ from our own calculations. That heat depends on how stable solid CuGa₂ and solid CoCuAl₃ really are, for which only a predicted structure was used. The higher the heat at saturation, the less dissolves. The host lies 111 meV per atom above its competing phases of other formulas, and is taken as level with them for the chemical potentials, which is a convention: setting them by the host and some of those phases could move a heat by many times that much.", "With the Cu on Co, relaxing moves the nearest atoms: 6 Al by 0.05 Å outwards; 2 Ga by 0.05 Å outwards; 4 Co by 0.01 Å inwards. The Cu stays on the site, and as nearest neighbours has 2 Ga at 2.49 Å, 6 Al at 2.50 Å and 4 Co at 2.78 to 2.82 Å. By the cell's stress and the host's bulk modulus, each atom of Cu would swell the crystal by 3.9 Å³, or 30% of a mean atom's volume. The Cu itself has next to no moment. The cell has a net moment of 1.34 μB.", "On Co the Cu would change the volume by +3.7 Å³, and has 2 Ga at 2.48 Å, 6 Al at 2.50 Å and 4 Co at 2.83 Å. On Ga it would change the volume by −2.4 Å³, and has 6 Co at 2.47 Å and 6 Al at 2.71 to 2.77 Å. On Al it would change the volume by −2.3 Å³, and has 6 Co at 2.47 Å, 4 Al at 2.72 to 2.78 Å and 2 Ga at 2.80 Å. On Al it would change the volume by −2.3 Å³, and has 6 Co at 2.47 Å, 2 Ga at 2.74 Å and 4 Al at 2.79 Å.", "No site between the atoms was calculated. Each cell was relaxed again after the Cu had been pushed 0.3 Å off its place, so that no symmetry could hold it. That gained no more than 0.02 eV. A lower form may still have been missed. Zero-point motion and the entropy of vibrations are left out.", "The remaining notes are on the crystal's structure and ground state.", "The magnetic order is undecided, since the lowest states are too close to rank with confidence.", "In its magnetic order, a distortion strains the crystal by up to 1.2%, which is averaged out in the structure that is given."]}, "run_times": {"this_property": ["Choice of a supercell: 2 s on 16 vCPUs (AMD EPYC).", "r²SCAN single point, 18 runs (spin-polarised): from 38 s (56 atoms, 3×3×3 k-mesh) to 14 min (56 atoms, 192 k-points) on 16 vCPUs, summing to 67 min.", "r²SCAN relaxation in a fixed cell, 15 runs (56 atoms, 3×3×3 k-mesh, spin-polarised): from 67 s (4 steps) to 7.0 min (5 steps) on 16 vCPUs, summing to 52 min.", "Together these used 32 vCPU-hours.", "Its runs, timed or not, include those on the perfect crystal, but not any shared ones behind its elements' energies and its competing phases."]}}